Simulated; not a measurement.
{"formula": "Sr6Zn5Al", "space_group": "Cmmm", "property": "relaxed structure and formation energy", "method": {"name": "r²SCAN", "program": "dft", "known_error": "On alloys and other crystals with few anions or none in our tests, it missed measured formation enthalpies by 0.05 eV per atom and volumes by 1.5% on average. Its competing phases and elements may have used any of our builds. Put on one zero, their energies agreed within 0.13 meV per atom in nine of ten, but about one magnetic run in fifty ended in another state."}, "notes": ["A learned potential took the relaxation's first steps, and DFT finished it. No distortion of lower symmetry was looked for, except any that an order of spins or orbitals brings, so the crystal may be unstable against one.", "The hull is built from a list of measured and predicted phases of these elements, in the same method. Most of those were relaxed by a learned potential and then loosely by DFT, which in a few left the potential's cell as it was.", "The states at the Fermi level are averaged over about 0.1 eV.", "A label such as Sr1 counts that element's sites, in the structure's order.", "The formation energy is relative to fcc Sr (ferromagnetic in r²SCAN, unlike the real metal; the moments lower that metal by about 8 meV per Sr atom), hcp Zn and fcc Al.", "Our list of phases has no other structure of this formula, so none was compared."], "values": {"formation_energy_eV_per_atom": -0.157, "energy_above_hull_meV_per_atom": 54, "cohesive_energy_eV_per_atom": 1.97, "band_gap_eV": 0.0, "states_at_fermi_level_per_eV_per_atom": 0.67, "unenhanced_sommerfeld_coefficient_mJ_per_K2_per_mol_of_atoms": 1.59, "density_g_per_cm3": 4.1, "volume_Å3_per_atom": 29.66, "magnetic_order": "none", "dimensions_of_bonding": 3, "is_polar": false, "nearest_neighbours_Å": {"Sr–Zn": 3.32, "Sr–Al": 3.39}, "neighbours": {"Sr1": "6 Zn (2 at 3.32, 2 at 3.36 and 2 at 3.37 Å), 2 Al at 3.39 Å and 6 Sr (1 at 3.85, 4 at 3.91 and 1 at 3.97 Å)", "Sr2": "7 Zn at 3.36 to 3.45 Å, 1 Al at 3.40 Å and 6 Sr (2 at 3.87, 3 at 3.91 and 1 at 3.92 Å)", "Zn1": "8 Sr (4 at 3.36 and 4 at 3.40 Å)", "Zn2": "8 Sr (2 at 3.36 and 6 at 3.37 Å)", "Zn3": "8 Sr (2 at 3.32, 4 at 3.38 and 2 at 3.45 Å)", "Al": "8 Sr (4 at 3.39 and 4 at 3.40 Å)"}, "shortest_distances_of_other_pairs_Å": {"Zn–Al": 3.82, "Zn–Zn": 3.88}, "lowest_mixture_of_other_formulas": [{"formula": "SrZn", "space_group": "Pnma", "share_of_atoms": 0.792, "formation_energy_eV_per_atom": -0.201, "structure_is_from": "the Materials Project"}, {"formula": "Sr8Al7", "space_group": "P2_13", "share_of_atoms": 0.156, "formation_energy_eV_per_atom": -0.244, "structure_is_from": "the Materials Project"}, {"formula": "Sr2Zn2Al", "space_group": "Immm", "share_of_atoms": 0.052, "formation_energy_eV_per_atom": -0.257, "structure_is_from": "Alexandria"}], "energy_above_that_mixture_meV_per_atom": 54}, "structure": {"cell": {"a": 5.495, "b": 16.553, "c": 7.826}, "sites": [["Sr", "4k", 0, 0, 0.2462], ["Sr", "8n", 0, 0.3322, 0.2497], ["Zn", "2b", 0.5, 0, 0], ["Zn", "4i", 0, 0.1674, 0], ["Zn", "4j", 0, 0.1605, 0.5], ["Al", "2c", 0.5, 0, 0.5]], "relaxed_in": "r²SCAN", "before_relaxation": {"source": "a calculated one from the Alexandria database", "space_group": "Cmmm", "cell": {"a": 5.501, "b": 16.51, "c": 7.962}, "sites": [["Sr", "4k", 0, 0, 0.2462], ["Sr", "8n", 0, 0.3327, 0.2491], ["Zn", "2b", 0.5, 0, 0], ["Zn", "4i", 0, 0.1671, 0], ["Zn", "4j", 0, 0.16, 0.5], ["Al", "2c", 0.5, 0, 0.5]]}}, "notes_on_the_results": {"notes": ["No lower state came from starting with parallel or opposed spins. The first, coarse run had moments, which died in the relaxation."]}, "run_times": {"relaxation_and_ground_state": ["The learned potential PET-MAD, first guess at the structure, which DFT may not use (12 atoms): 11 s on 4 vCPUs (AMD EPYC).", "r²SCAN single point, 2 runs (12 atoms): 13 s (120 k-points, light settings) and 25 s (24 k-points, spin-polarised) on 4 vCPUs (AMD EPYC).", "r²SCAN single point, 9 runs: from 9 s (12 atoms, 120 k-points, spin-polarised, light settings) to 15 s (24 atoms, 60 k-points, spin-polarised, light settings) on 16 vCPUs (AMD EPYC), summing to 1.9 min.", "r²SCAN relaxation, 2 runs (12 atoms, 120 k-points, spin-polarised, 4 steps): 13 to 26 s each on 16 vCPUs (AMD EPYC).", "r²SCAN single point with band energies (12 atoms, 144 k-points, bands at 124 k-points): 16 s on 16 vCPUs (AMD EPYC).", "Together these used 48 vCPU-minutes."]}}